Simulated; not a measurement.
{"formula": "Na2InO2F", "space_group": "Pmmn", "property": "effective masses", "method": {"name": "r²SCAN without spin–orbit coupling or phonons, as the bare bands' conductivity masses, averaged over each edge's carriers at 300 K", "program": "The DFT code and BoltzTraP2 26.3.1", "known_error": "In our tests against HSE06 with spin–orbit coupling, r²SCAN's mean masses were 8% off for the electrons of 12 semiconductors and 13% off for the holes of nine, which were mostly too light."}, "notes": ["A carrier's mass is the harmonic mean over directions.", "The distance to the next band is the least at one k-point, among the states within 0.1 eV of the edge.", "Values are capped at 50 mₑ. A heavier mass is only rough, and the interpolation's noise can make it far too light.", "Coordinates of k are in the reciprocal axes of the conventional cell.", "The remaining notes are on the crystal's structure and ground state.", "The gap in r²SCAN is typically 20 to 30% too narrow, by our tests."], "structure": {"origin_choice": 2, "cell": {"a": 3.217, "b": 4.574, "c": 9.973}, "sites": [["Na", "2a", 0.25, 0.25, 0.085], ["Na", "2a", 0.25, 0.25, 0.7603], ["In", "2a", 0.25, 0.25, 0.4078], ["O", "2b", 0.25, 0.75, 0.4376], ["O", "2b", 0.25, 0.75, 0.731], ["F", "2b", 0.25, 0.75, 0.079]], "relaxed_in": "r²SCAN", "starting_structure": "a calculated one, made by putting other elements into a structure from the Materials Project or the Crystallography Open Database and relaxing it with the learned potential PET-OMat"}, "values": {"electron_mass_mₑ": 0.45, "electron_masses_by_direction_mₑ": {"along a": 0.33, "along b": 0.42, "along c": 0.81}, "electron_density_of_states_mass_mₑ": 0.47, "effective_density_of_conduction_states_at_300_K_per_cm3": 8e+18, "conduction_bottom_at": "Γ", "distance_to_the_next_conduction_band_eV": 2.3, "hole_mass_mₑ": 1.4, "hole_masses_by_direction_mₑ": {"along a": 0.48, "along b": 16, "along c": "over 50"}, "hole_density_of_states_mass_mₑ": 4.9, "effective_density_of_valence_states_at_300_K_per_cm3": 2.8e+20, "valence_top_at": "zone-boundary point k = (0, 0, 0.5)", "distance_to_the_next_valence_band_eV": 0.03}, "ground_state": {"method": "r²SCAN", "program": "dft", "energy_above_hull_meV_per_atom": 27, "magnetic_order": "none"}, "notes_on_the_results": {"notes": ["The valence band comes within 0.02 eV of its top at Γ too.", "Holes, whose edge lies at the zone-boundary point k = (0, 0, 0.5): 0.48 mₑ along a, 15.6 along b and 6000 along c, with a harmonic mean of 1.39. Their band comes within 0.02 eV of that edge at Γ, where the gap counts as direct. Their density-of-states mass, with all bands and valleys, is 4.93 mₑ. At the edge's own wavevector, the next band lies 0.27 eV lower. Among the states within 0.1 eV of the edge, that vertical distance falls to about 0.03 eV."]}, "run_times": {"this_property": ["r²SCAN single point with band energies (12 atoms, 64 k-points, bands at 78 k-points): 16 s on 4 vCPUs (Intel Xeon).", "r²SCAN single point with band energies, 5 runs (12 atoms, 64 k-points): from 9 s (bands at 201 k-points) to 11 s (bands at 251 k-points) on 16 vCPUs (Intel Xeon), summing to 48 s.", "BoltzTraP2, band interpolation and Boltzmann transport (12 atoms, 5 bands, 746 irreducible k-points): 43 s on 4 vCPUs (AMD EPYC).", "Together these used 17 vCPU-minutes."]}}